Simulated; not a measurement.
{"formula": "Sr2RuNbO6", "space_group": "I4/m", "property": "band gap", "method": {"name": "HSE06, without phonons or spin–orbit coupling", "program": "dft", "known_error": "In our one test on a magnet of a 4d or 5d metal HSE06's gap was about 2 eV wider than the measured one, and in 44 magnetic insulators of 3d metals it missed by 0.7 eV on average."}, "notes": ["The least direct gap is taken within one spin.", "HSE06's band edges were sought on its k-mesh, at points where the ground state's bands lie at or near their edges, and where its own levels pointed to a narrower gap. So a place that symmetry doesn't fix is usually taken from those bands, and is only rough.", "An atomic sphere holds only a third to three quarters of a 4d or 5d ion's spin.", "Coordinates of k are in the reciprocal axes of the conventional cell.", "The remaining notes are on the crystal's structure and ground state.", "Without a U, r²SCAN can turn an insulating oxide or halide with moments into a metal.", "r²SCAN can give a metal moments that are too large, or that the real one lacks, and can choose the wrong order."], "caution": "Some of these results are doubtful; see the notes after them.", "values": {"band_gap_eV": 0.18, "gap_type": "indirect", "valence_top_at": "near k = (0.48, 0.49, 0)", "conduction_bottom_at": "Γ", "least_direct_gap_eV": 1.26, "least_direct_gap_at": "zone-boundary point k = (0, 0, 1)", "sizes_of_the_largest_moments_within_atomic_spheres_μB": {"Ru": 0.63}}, "structure": {"cell": {"a": 5.59, "c": 8.038}, "sites": [["Sr", "4d", 0, 0.5, 0.25], ["Ru", "2a", 0, 0, 0], ["Nb", "2b", 0, 0, 0.5], ["O", "4e", 0, 0, 0.2535], ["O", "8h", 0.2185, 0.2851, 0]], "relaxed_in": "r²SCAN", "starting_structure": "a calculated one, made by putting other elements into a structure from the Materials Project or the Crystallography Open Database and relaxing it with the learned potential PET-OMat"}, "ground_state": {"method": "r²SCAN", "program": "dft", "energy_above_hull_meV_per_atom": 7, "band_gap_eV": 0.0, "magnetic_order": "ferromagnetic"}, "notes_on_the_results": {"notes": ["Both edges belong to the minority spin.", "HSE06's state is the lower of two that were found with the d or f orbitals filled differently, by 2 meV per atom.", "HSE06 can hold up moments and open a false gap in a compound of a 4d or 5d metal that is really a metal, as many ruthenates and molybdates are.", "The remaining notes are on the crystal's structure and ground state.", "The Ru ions lie on a symmetry axis and, by a rough count from the net moment, may have their d level partly filled. Uniform strains that split it led to no clearly lower state, but no run started from a Jahn–Teller distortion that alternates from ion to ion. So r²SCAN could have missed a gap that needs such a distortion, or an order of the orbitals or charges.", "The ground state leaves out spin–orbit coupling, which is strong on Ru, and can change or remove the moments, and with them the order and any gap."]}, "run_times": {"this_property": ["HSE06 single point with band energies (10 atoms, 5×5×5 k-mesh, bands at 5 k-points, spin-polarised): 39 s on 16 vCPUs (AMD EPYC).", "PBEsol+U single point (10 atoms, 3×3×3 k-mesh, spin-polarised): 5 s on 4 vCPUs (AMD EPYC).", "PBEsol+U search for the lowest filling of the orbitals (10 atoms, 3×3×3 k-mesh, spin-polarised, light settings): 72 s on 4 vCPUs (AMD EPYC).", "PBEsol+U single point, 3 runs (10 atoms, 3×3×3 k-mesh, spin-polarised): 7 s each on 4 vCPUs (AMD EPYC), summing to 21 s.", "HSE06 single point with band energies, 3 runs (10 atoms, 5×5×5 k-mesh, spin-polarised): from 5.8 min (bands at 1 k-point) to 7.5 min (bands at 7 k-points) on 16 vCPUs (AMD EPYC), summing to 20 min.", "Together these used 5.6 vCPU-hours."]}}